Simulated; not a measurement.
{"formula": "Cs2CoTeO6", "space_group": "C2/m", "property": "band gap", "method": {"name": "HSE06, without phonons or spin–orbit coupling, but for the values that name the coupling", "program": "dft", "known_error": "In our tests on 44 magnetic insulators of 3d metals, HSE06 missed the measured gap, mostly an edge of absorption, by 0.7 eV on average, and was usually too wide."}, "notes": ["The least direct gap is taken within one spin.", "Excitations within a partly filled d shell can absorb light far below this gap.", "That is with the moments along c, and is only an estimate, since a magnet's band edges may be other states in the two methods.", "Coordinates of k are in the reciprocal axes of the conventional cell.", "The remaining notes are on the crystal's structure and ground state.", "r²SCAN+U can choose the wrong magnetic order, or give one to a crystal that really has none.", "With a U, an order of the d orbitals can distort a crystal far more than it really does."], "caution": "The crystal's structure or ground state is in some doubt; see the notes after the results.", "structure": {"cell": {"a": 11.197, "b": 6.448, "c": 5.097, "beta": 90.1}, "sites": [["Cs", "4i", 0.3327, 0, 0.7993], ["Co", "2a", 0, 0, 0], ["Te", "2c", 0, 0, 0.5], ["O", "4i", 0.1298, 0, 0.2517], ["O", "8j", 0.0639, 0.1938, 0.758]], "relaxed_in": "r²SCAN+U (U = 2.3 eV on Co)", "starting_structure": "a calculated one from the Alexandria database"}, "values": {"band_gap_eV": 2.9, "gap_type": "indirect", "valence_top_at": "Γ", "conduction_bottom_at": "zone-boundary point k = (1, 0, −0.5)", "least_direct_gap_eV": 3.12, "least_direct_gap_at": "Γ", "band_gap_with_spin_orbit_eV": 2.88, "sizes_of_the_largest_moments_within_atomic_spheres_μB": {"Co": 1.08}}, "ground_state": {"method": "r²SCAN+U", "program": "dft", "energy_above_hull_meV_per_atom": 41, "band_gap_eV": 1.71, "band_gap_with_spin_orbit_eV": 1.69, "magnetic_order": "ferromagnetic", "kind_of_order_is_decided_in_this_method": false}, "notes_on_the_results": {"notes": ["Both edges belong to the minority spin.", "The gap with spin–orbit coupling is HSE06's, less the 0.02 eV that the coupling takes from the gap in r²SCAN+U on this structure.", "The remaining notes are on the crystal's structure and ground state.", "The crystal's structure is within 0.1 Å of space group P-3m1.", "The crystal's relaxation began in space group P-3m1 with 10 atoms in the primitive cell, and didn't keep that symmetry.", "The magnetic order is undecided, since the lowest states are too close to rank with confidence."]}, "run_times": {"this_property": ["HSE06 single point with band energies (10 atoms, 48 k-points, bands at 2 k-points, spin-polarised): 40 s on 16 vCPUs (Intel Xeon)."]}}